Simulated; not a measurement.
{"formula": "CaIr2Zn5", "space_group": "Immm", "property": "plasma frequency and Fermi velocity", "method": {"name": "r²SCAN", "program": "The DFT code and BoltzTraP2 26.3.1", "known_error": "In our tests on 28 metals, its plasma frequencies missed the measured ones by 13% in the median and were mostly too high, most of all in the magnets Fe and FeSn, at 1.7 and 2.6 times the measured."}, "notes": ["BoltzTraP2 interpolated the bands from 6141 irreducible k-points. The sums over the Fermi surface are at 300 K, without spin–orbit coupling. The plasma frequency is Drude's, unscreened. All electrons are taken to have one mean free path λ, which isn't calculated. Correlations that make electrons heavier are left out."], "values": {"plasma_frequency_eV": 4.81, "rms_fermi_velocity_1e5_m_per_s": 6.87, "resistivity_times_mean_free_path_1e-16_ohm_m2": 15.5, "lowest_plasma_frequency_eV": 4.74, "highest_plasma_frequency_eV": 4.94, "resistivity_times_mean_free_path_along_best_axis_1e-16_ohm_m2": 15.3, "resistivity_times_mean_free_path_along_worst_axis_1e-16_ohm_m2": 15.8}, "structure": {"cell": {"a": 4.035, "b": 7.45, "c": 9.572}, "sites": [["Ca", "2a", 0, 0, 0], ["Ir", "4j", 0.5, 0, 0.2472], ["Zn", "2d", 0.5, 0, 0.5], ["Zn", "8l", 0, 0.1815, 0.3328]], "relaxed_in": "r²SCAN", "starting_structure": "a calculated one from the Alexandria database"}, "ground_state": {"method": "r²SCAN", "program": "dft", "energy_above_hull_meV_per_atom": 108, "magnetic_order": "none"}, "notes_on_the_results": {"notes": ["The plasma frequency is 4.94 eV along b, 4.75 along c and 4.74 along a, with a root mean square of 4.81. On their own k-mesh, these sums have 0.34 states per eV and atom at the Fermi level.", "The resistivity times λ is 15.3 × 10⁻¹⁶ Ω m² along c, 15.5 along a and 15.8 along b, with a harmonic mean of 15.5."]}, "run_times": {"this_property": ["r²SCAN single point with band energies (8 atoms, 288 k-points, bands at 98 k-points): 19 s on 4 vCPUs (AMD EPYC).", "r²SCAN single point with band energies, 10 runs (8 atoms, 288 k-points): from 11 s (bands at 244 k-points) to 31 s (bands at 2,047 k-points) on 16 vCPUs (AMD EPYC), summing to 3.3 min.", "BoltzTraP2, band interpolation and Boltzmann transport, 4 runs (8 atoms, 5 bands): from 9 s (98 irreducible k-points) to 30 s (1,976 irreducible k-points) on 4 vCPUs (AMD EPYC), summing to 59 s.", "BoltzTraP2, band interpolation and Boltzmann transport (8 atoms, 5 bands, 6,141 irreducible k-points): 2.0 min on 32 vCPUs (AMD EPYC).", "Together these used 2.0 vCPU-hours."]}}